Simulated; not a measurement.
{"material": "amorphous Mo₆₇Si₃₃", "nominal_atomic_percent": {"Mo": 67.0, "Si": 33.0}, "how_its_cells_were_made": "The learned potential PET-MAD-S 1.6 cooled 6 melts of about 100 atoms (starting temperature 2400 to 2900 K) at 26 to 32 K/ps, with its pressure corrected to DFT's, to 45% of their starting temperature, and then to 300 K in a few ps. VASP, in r²SCAN at one k-point, without spin, then relaxed each glass's atoms and volume at 0 K. So fast a quench leaves more disorder than a real glass has, and the composition may really crystallise or unmix.", "cell": "Number 6 of 6. One cell's values scatter about the glass's.", "atoms_in_the_cell": {"Mo": 67, "Si": 33}, "structure": {"method": "A learned potential's quench, relaxed in r²SCAN by VASP.", "cubic_cell_side_angstrom": 11.423, "positions_angstrom": {"Mo": [[9.48, 5.82, 6.35], [6.3, 7.83, 11.34], [1.93, 9.03, 2.51], [5.27, 2.68, 10.74], [11.33, 3.5, 7.52], [2.6, 1.19, 10.64], [5.87, 4.21, 8.53], [3.29, 2.63, 1.38], [4.9, 10.02, 4.11], [9.22, 1.64, 1.38], [8.37, 6.31, 1.44], [0.81, 8.43, 0.15], [6.24, 10.42, 7.35], [8.27, 6.15, 10.08], [2.99, 7.17, 6.74], [8.27, 0.04, 9.08], [1.77, 4.34, 3.27], [3.22, 4.34, 10.42], [0.66, 7.01, 4.79], [7.62, 5.77, 4.27], [7.91, 3.69, 2.78], [2.59, 4.39, 7.82], [7.57, 8.43, 2.72], [7.36, 0.72, 11.39], [1.95, 2.73, 5.4], [10.42, 8.58, 2.25], [6.6, 0.66, 2.78], [4.45, 0.03, 9.05], [5.85, 6.0, 1.94], [0.57, 6.12, 7.34], [1.45, 10.28, 9.39], [10.33, 5.44, 3.2], [7.48, 8.29, 5.83], [0.94, 4.21, 0.76], [4.95, 4.47, 3.76], [10.43, 10.85, 11.41], [2.11, 1.31, 7.56], [0.38, 1.71, 0.51], [5.09, 8.41, 8.62], [2.43, 7.94, 9.28], [6.97, 1.72, 6.92], [11.16, 11.37, 2.85], [11.16, 0.86, 8.9], [8.82, 8.88, 11.29], [6.21, 10.06, 1.27], [9.9, 2.8, 10.19], [3.17, 10.04, 7.21], [3.82, 6.96, 11.41], [9.14, 10.84, 6.64], [10.99, 7.67, 9.28], [5.18, 6.0, 6.24], [3.77, 9.75, 10.97], [4.2, 1.64, 3.77], [2.24, 11.37, 4.8], [9.09, 3.43, 5.36], [10.02, 8.4, 6.68], [8.79, 1.06, 4.15], [7.5, 3.81, 0.05], [3.35, 6.88, 3.55], [3.43, 11.18, 2.12], [4.58, 3.13, 6.12], [11.18, 1.24, 5.54], [7.98, 8.61, 8.71], [10.79, 2.81, 3.23], [8.49, 4.14, 8.17], [10.62, 6.32, 0.24], [0.07, 9.61, 4.81]], "Si": [[6.9, 4.25, 6.18], [6.98, 11.08, 5.11], [9.83, 4.04, 1.1], [0.06, 4.46, 5.24], [10.48, 5.21, 9.22], [5.7, 5.38, 10.77], [4.95, 8.55, 6.12], [4.46, 0.61, 6.21], [1.34, 6.02, 10.41], [4.45, 8.51, 1.95], [4.86, 0.52, 0.3], [2.86, 5.12, 5.36], [5.76, 2.86, 1.83], [2.57, 8.88, 4.96], [5.69, 7.36, 4.1], [1.01, 6.65, 2.14], [3.42, 5.08, 1.58], [4.03, 2.5, 8.59], [1.47, 10.78, 0.62], [9.4, 1.86, 7.42], [0.53, 10.85, 6.97], [6.39, 10.06, 10.12], [10.2, 9.92, 8.92], [7.37, 2.3, 9.38], [4.21, 6.11, 8.81], [1.62, 1.65, 2.98], [6.54, 2.46, 4.52], [8.72, 10.65, 1.89], [7.23, 6.43, 7.69], [9.11, 9.91, 4.26], [9.48, 7.49, 4.33], [1.02, 8.56, 7.25], [1.12, 3.01, 9.65]]}}, "density": {"method": "The volume that VASP's r²SCAN gave after the learned potential's quench.", "known_error": "Against 31 measured amorphous metals it was 3% high on average, and its root-mean-square error in a change was 9%.", "g_per_cm3": 8.2}, "resistivity": {"method": "Calculated by the Kubo–Greenwood formula, in r²SCAN without spin, by our plane-wave PAW DFT code, at 500 eV on a shifted 3×3×3 mesh. The formula's delta function is broadened to a half-width of 0.1 eV at 1/e of its height. The conductivity is averaged over the axes. The structure is VASP's relaxed one, with no thermal motion, so the temperature enters only by the Fermi function. Spin–orbit coupling, localisation beyond the cell, and a real sample's impurities, voids and surfaces are left out.", "known_error": "It narrowly missed our bar on 93 measured amorphous metals with under 40% of Mn, Fe and Co. It was about 10% low on average, and the root-mean-square error of the logarithm was 26% (32% among films), against 53% for one constant. By a split made afterwards, the 71 that are based on transition metals give 21% against 28%, with 83% of clearly different pairs in the right order, where our bar is 85%. All ten that measure over 300 µΩ cm came out at 0.4 to 0.7 of that. Only one of the 93 held nitrogen, and none was a boride or phosphide of an early transition metal.", "at_300_k_microohm_cm": 148.0, "at_other_broadenings_microohm_cm": {"0.05 eV": 155.0, "0.2 eV": 148.0, "0.4 eV": 143.0}, "notes_on_the_results": {"cautions": ["Among the checked alloys that were calculated at 100 to 200 µΩ cm, one constant did as well as this method (22%), so a small difference from another such alloy may not be real."]}}, "density_of_states": {"method": "Our sums over the same levels, in r²SCAN without spin, by our plane-wave PAW DFT code, each broadened by exp(−x²/s²) with s = 0.15 eV, and counting both spins.", "known_error": "It wasn't checked against measurements. A measured Sommerfeld coefficient is larger than the bare one, by the electrons' coupling to vibrations and spins.", "at_the_fermi_level_per_ev_and_atom": 0.61}, "run_times": ["r²SCAN ground state and Kubo–Greenwood sums in our DFT code (100 atoms): 155 s on 16 vCPUs (AMD EPYC)."]}